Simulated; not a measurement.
{"formula": "Ba2Zn3Ge", "space_group": "Fmmm", "property": "optical response and colour of a metal", "method": {"name": "r²SCAN", "program": "dft", "known_error": "In our tests on 21 metals, its reflectance near 633 nm missed the measured one by 4 percentage points in the median, but by 19 to 28 in copper, TiN and AuAl₂, and in an earlier test by 38 in VN."}, "notes": ["The spectrum is that of independent particles, without local fields or spin–orbit coupling. The free electrons' damping isn't calculated, but taken as 0.1 eV. The transitions between bands are smeared by 0.1 eV, and their lifetimes, which would smooth peaks and dips, are left out.", "A reflectance is a flat surface's at normal incidence, and the colour is that of its mirror reflection in daylight. They and ε are means over polarisations. The film is free-standing and has that mean ε, and the sunlight is AM1.5G. The sphere is far smaller than the wavelength, and a value for a range is a mean over photon energy. The dip is the lowest clear local minimum from 390 to 750 nm, and its place is only rough.", "The lowest plasmon is taken as the first energy at which ε₁ rises through zero with an ε₂ under 2, or under 5 if that zero is sharp. The strongest peak of energy loss can lie far higher. Over 8 eV ε₁ often grazes zero, so the plasmon can be many eV wide, and another zero could have counted. Its energy hasn't been tested against measurement."], "structure": {"cell": {"a": 9.073, "b": 9.547, "c": 15.536}, "sites": [["Ba", "8f", 0.25, 0.25, 0.25], ["Ba", "8h", 0, 0.2315, 0], ["Zn", "8i", 0, 0, 0.1716], ["Zn", "16n", 0.2403, 0, 0.416], ["Ge", "8i", 0, 0, 0.3349]], "relaxed_in": "r²SCAN", "starting_structure": "a calculated one from the Alexandria database"}, "values": {"unscreened_plasma_energy_of_free_electrons_eV": 2.35, "least_unscreened_plasma_energy_over_polarisations_eV": 1.82, "polarisation_of_plasmon_and_onset": "along a", "lowest_plasmon_eV": 10.09, "interband_onset_eV": null, "reflectance_percent": {"450 nm": 38, "550 nm": 45, "633 nm": 54, "650 nm": 54}, "permittivity_at_633_nm": {"ε1": -5.0, "ε2": 11}, "dip_in_reflectance": {"wavelength_nm": 480, "reflectance_percent": 36}, "interband_ε2": {"0.5 eV": 52, "0.75 eV": 52, "1 eV": 29, "1.25 eV": 25, "1.5 eV": 18, "2 eV": 11, "3 eV": 8.2, "5 eV": 5.5}, "plasmonic_quality_−ε1/ε2_at_633_nm": 0.44, "colour_CIELAB": {"L*": 74, "a*": 6, "b*": 10, "C*": 12}, "sunlight_absorbed_by_an_opaque_piece_percent": 47, "daylight_through_a_10_nm_film_percent": 45, "width_of_hyperbolic_range_eV": 0.0, "absorption_of_a_small_sphere_in_water_um2_per_um3": {"400 to 700 nm": 24, "700 to 1350 nm": 7.3}, "mean_interband_ε2_from_800_to_2500_nm": 36}, "ground_state": {"method": "r²SCAN", "program": "dft", "energy_above_hull_meV_per_atom": 58, "magnetic_order": "none"}, "notes_on_the_results": {"notes": ["The free electrons' plasma energy is 2.35 eV (2.6 along a, 1.8 along b and 2.5 along c). The plasmon is given for light polarised along a, where the crystal conducts best. That polarisation's ε₁ first rises through zero at 0.30 eV, but with an ε₂ of 76 that is too damped to count as a plasmon. The lowest zero that is sharp, or has little loss, is the plasmon at 10.09 eV.", "Up to 8 eV, the mean ε₂ of the transitions between bands has a local peak of 65 at 0.6 eV. For light polarised along a, the ε₂ of the transitions between bands is already over 1 at 0.3 eV, the lowest energy that is looked at, so no onset is given. A clear window, in which it stays under 1 just above the plasmon, is looked for only where the plasmon lies under 5 eV.", "At 633 nm, by axis, ε is −7.7 + 12i along a, 2.1 + 8.3i along b and −9.4 + 13i along c. Depending on the polarisation, it reflects 61% along a, 35% along b and 65% along c, a contrast of 30 points.", "The absorption of a small sphere of it in water has no strong, clear peak between 0.5 and 5 eV, but rises to 87 μm² per μm³ by 5 eV. The sphere's plasmon needs ε₁ near −3.5 and a small ε₂.", "From 1.12 eV to 5.38 eV, ε₁ is negative for one polarisation and positive for another, and that is the widest of several such stretches. But to count as hyperbolic it has to be larger in size than ε₂ in both, and no such range is 0.05 eV wide. Within that stretch it comes nearest at 3.28 eV, where ε is −1.7 + 8.4i along a, 5.6 + 5.2i along b and −3.6 + 8.2i along c."]}, "run_times": {"this_property": ["r²SCAN single point with independent-particle optics (12 atoms, 192 k-points, 48-point k-mesh for the optics, 183 bands, k·p interpolation between the k-points): 2.1 min on 4 vCPUs (AMD EPYC)."]}}